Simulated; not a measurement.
{"formula": "CeInSiS4", "space_group": "P-1", "property": "electric field gradients and quadrupole couplings", "method": {"name": "r²SCAN+rVV10", "program": "dft", "known_error": "In our tests on 74 crystals, none a known magnet or with a U, 83 quadrupole couplings lay typically 10% from the measured ones, but small ones can be far off, and in four salts with nearly degenerate d orbitals Fe's Mössbauer splittings were mostly 1.6 to 3 times too large."}, "notes": ["The gradients are for atoms at rest. Vzz is the tensor's principal value of largest size. A coupling is the size of eQVzz/h, for the isotope's tabulated quadrupole moment Q (Stone, IAEA, INDC(NDS)-0833, 2021). A site's number counts its element's sites in the structure's order.", "Spin–orbit coupling is left out, which can move the gradients at and beside Ce and In. In our tests it moved some heavy elements' by next to nothing, and Bi's in Bi₂Se₃ by over half.", "The gradients are those of the magnetic state, whose order, uneven filling of the orbitals or slight distortion can give a site a gradient or an asymmetry that the structure's symmetry forbids. Where it makes a site's atoms differ, the largest is given. An NQR line leaves out the hyperfine field of that order, which would split it.", "The remaining notes are on the crystal's structure and ground state.", "r²SCAN leaves the 4f electron of trivalent Ce at the Fermi level, which can make an insulator a metal. A partly filled 4f shell has several states in r²SCAN, and a calculation can end in one that is up to 0.1 eV per atom above the lowest.", "r²SCAN+rVV10 can choose the wrong magnetic order, or give one to a crystal that really has none."], "caution": "Some of these results are doubtful; see the notes after them.", "structure": {"cell": {"a": 6.535, "b": 6.541, "c": 8.531, "alpha": 89.21, "beta": 72.13, "gamma": 87.65}, "sites": [["Ce", "2i", 0.2369, 0.2318, 0.445], ["In", "2i", 0.2651, 0.257, 0.9286], ["Si", "2i", 0.212, 0.7503, 0.6902], ["S", "2i", 0.0071, 0.499, 0.7233], ["S", "2i", 0.0067, 0.9932, 0.263], ["S", "2i", 0.3958, 0.7646, 0.4351], ["S", "2i", 0.4062, 0.7365, 0.8458]], "relaxed_in": "r²SCAN+rVV10", "starting_structure": "a calculated one from the Alexandria database"}, "values": {"sites": {"Ce": {"Vzz_1e21_V_per_m2": null}, "In": {"Vzz_1e21_V_per_m2": 2.48, "asymmetry": 0.55, "Vzz_axis": "at 65° to its shortest bond (to S)", "isotope": "115In", "quadrupole_coupling_size_MHz": 46.2, "highest_NQR_line_MHz": 7.52}, "Si": {"Vzz_1e21_V_per_m2": -1.23, "asymmetry": 0.46}, "S1": {"Vzz_1e21_V_per_m2": 7.4, "asymmetry": 0.14, "isotope": "33S", "quadrupole_coupling_size_MHz": 12.4, "highest_NQR_line_MHz": 6.23}, "S2": {"Vzz_1e21_V_per_m2": 7.14, "asymmetry": 0.11, "isotope": "33S", "quadrupole_coupling_size_MHz": 12.0, "highest_NQR_line_MHz": 6.0}, "S3": {"Vzz_1e21_V_per_m2": 9.07, "asymmetry": 0.13, "isotope": "33S", "quadrupole_coupling_size_MHz": 15.2, "highest_NQR_line_MHz": 7.63}, "S4": {"Vzz_1e21_V_per_m2": 9.91, "asymmetry": 0.15, "isotope": "33S", "quadrupole_coupling_size_MHz": 16.6, "highest_NQR_line_MHz": 8.35}}}, "ground_state": {"method": "r²SCAN+rVV10", "program": "dft", "energy_above_hull_meV_per_atom": 41, "magnetic_order": "antiferromagnetic"}, "notes_on_the_results": {"notes": ["In 10²¹ V/m², Vzz comes out as +7.68 (asymmetry 0.82) at Ce. That isn't given as a value, since the f shell may be partly filled, and this calculation can't be relied on for which of its orbitals are filled.", "By Löwdin's projections, In's p orbital along the axis of Vzz holds 0.25 electrons, and the two across it 0.30 each on average. These counts move charge from anions to cations, so they compare only between sites with like neighbours, and to about 0.03 electron. In our tests an imbalance of under 0.2 electron followed the gradient poorly.", "Where the asymmetry is near 1, Vzz's sign and axis say little.", "The remaining notes are on the crystal's structure and ground state.", "The crystal's relaxation began in space group P2_1/m with 14 atoms in the primitive cell, and didn't keep that symmetry.", "Beside the open 4f shell of trivalent Ce, the gap in r²SCAN+rVV10 usually opens at the 4f levels, and one of this size was typically a third of HSE06's in our tests."]}, "run_times": {"this_property": ["r²SCAN+rVV10 single point with electric field gradients (28 atoms, 60 k-points, spin-polarised): 24 min on 16 vCPUs (Intel Xeon).", "r²SCAN+rVV10 single point (28 atoms, 60 k-points, spin-polarised): 6.6 min on 16 vCPUs (AMD EPYC).", "Together these used 8.2 vCPU-hours."]}}